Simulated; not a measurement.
{"guest": "Ag", "face": "Mo₃Si(110)", "about": "Ag in place of Si, from the face inwards. That bears on whether it gathers at the face of a growing film of Mo3Si, or is buried in it. The face was cut from the crystal with a = 4.89 Å, with Si outermost.", "method": "Plane-wave PAW DFT in VASP 6.6.1, with its usual datasets at 450 eV. rev-vdW-DF2 made the structures, from the proposals of the learned potential PET-MAD. RPBE, BEEF-vdW and r²SCAN+rVV10 are single points on those, with all lengths scaled to each one's own lattice. The face is an ideal one, in a small cell with no other defect, and energies are electronic unless they say otherwise. The slab is Mo36Si16, 10.1 Å thick with its lowest 16 atoms held, in a cell of 0.68 nm² by 23.9 Å. Its k-mesh is 3×3 for structures and 4×4 shifted for energies, which are extrapolated from a Gaussian smearing of 0.2 eV, and have a dipole correction. The slab's runs have no spin, and each state was tested for a magnet from one start in rev-vdW-DF2. Against rev-vdW-DF2's, lengths are +0.8% in RPBE, +0.4% in BEEF-vdW, -0.2% in r²SCAN+rVV10. The guest is counted from solid Ag, and the atom that it replaces from solid Si, which needn't be in equilibrium with this compound.", "search": "One Si atom was replaced in each of 2 of its planes. At each site, PET-MAD relaxed 32 starts up to 1.5 Å off the site, and DFT the lowest one or two that stayed within 2.4 Å of it and left the other atoms on theirs. Any structure in which whole planes of the film had slid was set aside, even if lower, since these values are for the unfaulted film. The guest may be lower between the atoms, on top of the face, or where a neighbour has filled the site, none of which is sought here, and nor is any barrier.", "known_errors": ["Our check against measurements, mostly quoted ones, had only lone atoms in pure metals, with no halogen and only two on a lattice site. It added the interstitials' zero-point energies. For the deepest H's energy against the enthalpy of solution in the bulk, in 14 cases (H), rev-vdW-DF2 was off by a mean 0.11 eV (24% of their mean size), and by 21% in the changes between them, which met our mark. The first figure is 42% in RPBE, 52% in BEEF-vdW and 23% in r²SCAN+rVV10. For the face's state against the deepest, beside the enthalpy of segregation, in 15 cases (C, S, Si and H), rev-vdW-DF2 was off by a mean 0.29 eV (23% of their mean size), and by 56% in the changes between them, which missed our mark. The first figure is 25% in RPBE, 25% in BEEF-vdW and 30% in r²SCAN+rVV10. Those on a lattice site were off by 0.70 eV (50%) and 0.75 eV (79%), against measurements that we had marked beforehand as weak.", "In random samples, the differences between a case's states and tops moved by a mean 0.01 eV (1% of their mean size) and at most 0.10 eV, in 174 cases, with two more k-points each way in rev-vdW-DF2. Lone atoms' formation energies then moved by a mean 0.01 eV (1% of their mean size) and at most 0.14 eV, in 171 cases. The Bader charges' grid wasn't tested.", "Our DFT code, a second code with its own datasets, differed on the energies between states and tops by a mean 0.02 eV (1% of their mean size) and at most 0.14 eV, in 122 cases, and in r²SCAN+rVV10 by a mean 0.02 eV (1% of their mean size) and at most 0.15 eV, in 122 cases. It didn't repeat the formation energies.", "On lattice sites, a larger slab moved those differences in rev-vdW-DF2 by a mean 0.11 eV (13% of their mean size) and at most 0.53 eV, in 18 cases, and the formation energies by a mean 0.09 eV (5% of their mean size) and at most 0.59 eV, in 20 cases.", "Between the atoms, a larger slab moved those differences in rev-vdW-DF2 by a mean 0.08 eV (4% of their mean size) and at most 0.37 eV, in 9 cases, and the formation energies by a mean 0.05 eV (4% of their mean size) and at most 0.20 eV, in 9 cases.", "With three times the starts, on the same potential, 1 of 119 states and 1 of 15 tops were new or over 0.05 eV lower."], "sites": [{"site_under_the_outermost_atoms_Å": 0.0, "the_guest_lies": "in the site", "formation_energy_eV": {"rev-vdW-DF2": 1.74, "RPBE": 1.63, "BEEF-vdW": 1.64, "r²SCAN+rVV10": 2.01, "range": "0.38 eV, 22% of their mean size", "signs": "agree"}, "energy_over_that_at_3.2_Å_eV": {"rev-vdW-DF2": -0.73, "RPBE": -1.01, "BEEF-vdW": -1.14, "r²SCAN+rVV10": -0.73, "range": "0.41 eV, 45% of their mean size", "signs": "agree"}, "in_rev-vdW-DF2": {"move_off_the_site_Å": 0.48, "height_over_the_clean_face's_outermost_atoms_Å": 0.45, "nearest_neighbours_Å": {"Mo": [2.85, 2.86, 2.86, 2.92, 2.92, 3.05]}, "bader_charge_e": -0.32, "largest_move_of_a_film_atom_Å": 0.17, "it_and_its_neighbours_Å": "Ag 0.00 0.00 0.45; Mo 0.79 -0.56 -2.22; Mo -0.72 -2.54 -0.65; Mo 2.15 1.53 -0.65; Mo -2.09 -0.02 -1.58; Mo -0.67 1.98 -1.58; Mo 2.33 -1.64 -0.63"}}, {"site_under_the_outermost_atoms_Å": 3.2, "the_guest_lies": "in the site", "formation_energy_eV": {"rev-vdW-DF2": 2.47, "RPBE": 2.64, "BEEF-vdW": 2.78, "r²SCAN+rVV10": 2.73, "range": "0.31 eV, 12% of their mean size", "signs": "agree"}, "in_rev-vdW-DF2": {"move_off_the_site_Å": 0.03, "height_over_the_clean_face's_outermost_atoms_Å": -3.21, "nearest_neighbours_Å": {"Mo": [2.7, 2.77, 2.77, 2.77, 2.78, 2.78, 2.79, 2.8, 2.8, 2.81, 2.81, 2.83]}, "bader_charge_e": -0.68, "largest_move_of_a_film_atom_Å": 0.09, "it_and_its_neighbours_Å": "Ag 0.00 0.00 -3.21; Mo -2.09 1.48 -2.34; Mo 0.72 -2.02 -1.46; Mo 2.14 0.00 -1.46; Mo 2.14 -1.52 -4.10; Mo -0.74 -2.53 -4.09; Mo 2.14 1.54 -4.09; Mo 0.73 -0.52 -5.84; Mo 0.62 2.59 -2.34; Mo -2.24 -1.45 -2.34; Mo -2.16 0.02 -5.00; Mo -0.74 2.03 -5.00; Mo -0.67 0.47 -0.50"}}], "run_times": ["rev-vdW-DF2 single points on a crystal at several volumes in VASP, 3 runs (1 to 8 atoms): 347 to 710 s each on 16 vCPUs (AMD EPYC).", "RPBE single points on a crystal at several volumes in VASP, 3 runs (1 to 8 atoms): 23 to 120 s each on 16 vCPUs (AMD EPYC).", "BEEF-vdW single points on a crystal at several volumes in VASP, 3 runs (1 to 8 atoms): 395 to 517 s each on 16 vCPUs (AMD EPYC, Intel Xeon).", "r²SCAN+rVV10 single points on a crystal at several volumes in VASP, 3 runs (1 to 8 atoms): 118 to 455 s each on 16 vCPUs (AMD EPYC).", "a search with the learned potential PET-MAD, 3 runs (52 atoms): 36 to 129 s each on 16 vCPUs (AMD EPYC, Intel Xeon).", "rev-vdW-DF2 relaxation of a slab in VASP, with the learned potential PET-MAD choosing the steps, 4 runs (52 atoms): 652 to 1,158 s each on 16 vCPUs (AMD EPYC).", "rev-vdW-DF2 single point on a slab in VASP, with Bader's charges by critic2, 3 runs (52 atoms): 572 to 884 s each on 16 vCPUs (AMD EPYC, Intel Xeon).", "RPBE, BEEF-vdW and r²SCAN+rVV10 single points on a slab in VASP, 3 runs (52 atoms): 2,456 to 3,620 s each on 16 vCPUs (AMD EPYC).", "rev-vdW-DF2 test for spin in VASP, 3 runs (52 atoms): 1,137 to 1,948 s each on 16 vCPUs (AMD EPYC)."]}